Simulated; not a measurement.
{"formula": "Y4CuGa", "space_group": "C2/c", "property": "Bader charges", "method": {"name": "r²SCAN, with Bader's analysis of the density", "program": "our DFT code", "known_error": "In our tests on over 100 crystals, our DFT code's and VASP's mean charges of an element differed by 0.01 e in the median, and by about 0.3 e at most, in perchlorates, where our DFT code's match a calculation with all the electrons."}, "notes": ["Sites are numbered by element in the order of the structure's list, and are given only where an element's atoms differ by 0.05 e or more.", "A Bader charge is not an oxidation state: in a salt it's usually smaller, and in an alloy it also counts how the atoms share the space.", "Our own script averages the atoms' charges, and gives any maximum of the density on a bond between two like atoms of a non-metal or metalloid to those atoms.", "Electrons between the atoms, as in an electride, count as an atom's unless the density has a maximum there."], "caution": "The crystal's structure or ground state is in some doubt; see the notes after the results.", "structure": {"cell": {"a": 8.994, "b": 13.599, "c": 6.355, "beta": 124.27}, "sites": [["Y", "8f", 0.1268, 0.1868, 0.0998], ["Y", "8f", 0.2079, 0.4361, 0.2926], ["Cu", "4e", 0, 1.0009, 0.25], ["Ga", "4e", 0, 0.6286, 0.25]], "relaxed_in": "r²SCAN", "starting_structure": "a calculated one from the Alexandria database"}, "values": {"mean_charges_e": {"Y": 1.15, "Cu": -2.07, "Ga": -2.51}, "charges_of_unlike_sites_e": {"Y1": 1.22, "Y2": 1.07}, "mean_basin_volumes_Å3": {"Y": 22.8, "Cu": 30.0, "Ga": 39.3}}, "ground_state": {"method": "r²SCAN", "program": "our DFT code", "energy_above_hull_meV_per_atom": 93, "magnetic_order": "ferromagnetic", "kind_of_order_is_decided_in_this_method": false}, "notes_on_the_results": {"notes": ["The remaining notes are on the crystal's structure and ground state.", "DFT often gives a metal weak moments that the real one lacks, so this one's may not be real."]}, "run_times": {"this_property": ["Our DFT code, r²SCAN single point with Bader charges (12 atoms, 288 k-points, spin-polarised): 49 s on 16 vCPUs (AMD EPYC)."]}}